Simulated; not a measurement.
{"formula": "ZrO2", "space_group": "Fm-3m", "property": "the electronic and static permittivities, Born charges and optical vibrations at Γ", "method": {"name": "the dielectric response, starting from the crystal as relaxed in r²SCAN", "program": "our DFT code", "run_in": "r²SCAN", "as_run": ["Our DFT code calculated the response to a field and the vibrations at Γ by perturbation theory in r²SCAN, for the relaxed crystal."], "by_quantity": ["birefringence: r²SCAN, of the electrons alone, at long wavelengths; in size", "refractive index: r²SCAN, of the electrons alone, at long wavelengths"], "in_general": "Perturbation theory gives the electronic permittivity and, except in most magnets, the Born charges. Where it can't take the ground state's functional, another stands in. Harmonic vibrations give the ions' part. Against measurements, r²SCAN's electronic permittivity was typically 5% off (HSE06's 2%), at worst 31% high or 66% low, and the top frequency 3%. Across 120 crystals, r²SCAN's static permittivity was typically 4% off below 20, and 21% above. Our DFT code gives the electrons' response and force constants. A repeat uses VASP. Our own scripts take slopes where runs give only forces or Berry phases, impose symmetry and sum rules, find the modes, and apply Gonze and Lee's formulas.", "caveats": ["Pure ZrO₂ is cubic only when very hot. Cubic crystals measured at room temperature usually hold Y or Ca, with O vacancies. This is the pure oxide."]}, "notes": ["Our DFT code calculated the response to a field and the vibrations at Γ by perturbation theory in r²SCAN, for the relaxed crystal."], "structure": {"cell": {"a": 5.089}, "sites": [["Zr", "4a", 0, 0, 0], ["O", "8c", 0.25, 0.25, 0.25]], "relaxed_in": "r²SCAN", "starting_structure": "a measured one from the Crystallography Open Database"}, "values": {"electronic_permittivity": 5.32, "static_permittivity": 39.8, "refractive_index": 2.306, "birefringence": 0, "lowest_optical_vibration_at_Γ_in_cm⁻¹": 243, "highest_vibration_at_Γ_without_the_longitudinal_shift_in_cm⁻¹": 574, "highest_vibration_at_Γ_with_the_longitudinal_shift_in_cm⁻¹": 665}, "notes_on_the_results": {"notes": ["Electronic permittivity ε∞, with the ions held: 5.32. Well below the gap and above the vibrations, the mean gives a refractive index of 2.306.", "Born charges in e, as means over directions: Zr +5.68, O −2.84.", "Static permittivity, with the ions free and the cell held: 39.8. The ions' part comes from the vibration at 243 cm⁻¹, whose kinetic energy is 74% O and 26% Zr.", "Optical vibrations at Γ, without the longitudinal shift, in cm⁻¹: 243* (×3), 574 (×3). Those marked * are infrared-active. The lowest one's kinetic energy is 74% O and 26% Zr, and the highest one's 100% O. With the field that a long polar wave brings, the highest frequency in any direction is 665 cm⁻¹, and that vibration's kinetic energy is 74% O and 26% Zr."]}, "run_times": {"this_calculation": ["Our DFT code, r²SCAN DFPT Γ-point phonons, permittivity and Born charges with their ground state (3 atoms, 7×7×7 k-mesh): 36 s on 4 vCPUs (Intel Xeon)."]}}